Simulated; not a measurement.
{"step": "SiClCH2CHCH2* → CH2CHCH2* + SiCl*", "face": "CoSi₂(111)", "about": "Part of a network of reactions for the thermal atomic layer deposition of CoSi2 on itself. The slab was cut from the crystal at rev-vdW-DF2's lattice (a = 5.349 Å), and is 10.7 Å thick, with its lowest 50% of atoms held and Si outermost. In rev-vdW-DF2 it had the lowest surface energy of 18 endings of 9 low-index faces that aren't polar, each in its smallest cell, at chemical potentials midway between those of the film's equilibria with its two neighbouring solids. In rev-vdW-DF2's tests of this slab with Cl, CO and an adatom, a finer k-mesh than the energies' moved an energy of adsorption by up to 0.02 eV (1.6%), a wider cell (where the site was the same) by 0.01 eV (1.2%), and more held layers by 0.09 eV (7.5%), where the percentages are of those energies' mean size.", "method": "Plane-wave PAW DFT in our DFT code. rev-vdW-DF2 made the structures and vibrations, from starts that learned potentials proposed, and r²SCAN+rVV10, optB88-vdW and RPBE are single points on those structures. optB88-vdW is close kin to rev-vdW-DF2, so their agreement shows little, and RPBE has no dispersion, so it binds large fragments too weakly. A star marks what is adsorbed. Each fragment is alone in its cell on a clean face, where a film that grows is crowded and rough. Energies are electronic, with no zero-point energy unless they say so. The slab is Co36Si72, with its lowest 54 atoms held, in a cell of 1.12 nm² by 27.5 Å, with a dipole correction. Its k-mesh is 2×2 shifted for structures and 3×3 shifted for energies, which are extrapolated from a Gaussian smearing of 0.2 eV. Each energy had a search for lower electronic states. rev-vdW-DF2's also tested for a magnet, and the other methods have spin only where it found one. Wavenumbers are with the slab held still, so by the reduced mass the stretch of a bond to one of its atoms is too low, by up to about half where that atom is much the lighter. Reactants and products are each at their lowest found, and apart, from runs that aren't among those timed here. Atoms count as bonded within 1.22 times the sum of their covalent radii plus 0.1 Å, and hollows of different stacking aren't told apart.", "search": "The learned potential PET-MAD began 18 scans and 40 guesses with the bonds half made, and refined the lowest, which it also tried at 24 other places. Another learned potential climbed from 32 copies of the lowest tops. DFT tried 3 of the lowest paths, and a lower one may exist. Moves between sites and conformers are taken to be faster than the step. One calculator jumped between all these structures, which is the likely cause of any warning on its trajectory's energy.", "known_errors": ["Against 15 barriers of small molecules on Ru, Rh, Ir and NiAl, derived from measurements (three are those of functionals that match molecular beams, one of them RPBE), the mean absolute error was 0.41 eV (46% of the mean size) in rev-vdW-DF2, 0.50 (55%) in r²SCAN+rVV10, 0.35 (39%) in optB88-vdW and 0.16 (18%) in RPBE. On average rev-vdW-DF2 put the 7 from the gas 0.56 eV (77%) too low, the 5 splittings on the surface 0.29 eV (31%) too low and the 3 recombinations 0.28 eV (22%) too high. In rev-vdW-DF2, 29 differences between them of over 0.2 eV (0.87 on average) were 58% off, and 86% had the right sign. So rev-vdW-DF2 missed our pass mark (0.2 eV and 25%, with differences under 50% off and 85% right in sign). RPBE met it. Trends between faces are barely tested. No measured case had a halogen, a precursor or a large ligand, or was on Mo or a silicide.", "A random 162 steps were searched again on PET-MAD alone, about three times as hard and from another seed. In rev-vdW-DF2 its top was over 0.1 eV lower (about 14% of a typical barrier) in 24, and that much higher in 11. Only 10 of the lower ones were converged saddles that lead to the products, and those were at most 0.5 eV lower.", "As a test of the program alone, VASP made r²SCAN+rVV10 single points on the same structures for 1099 steps of smaller fragments without spin. Its barriers differed from our DFT code's by a mean 0.004 eV (0.6% of their mean size), and by at most 0.03."], "outcome": "The top is a saddle that was converged on DFT's forces, with a negative curvature along its mode. DFT relaxations from its two sides gave the structures before and after it. Those could stop at 0.05 eV/Å, so either may be a shelf and no true minimum.", "top_above_the_reactants_eV": {"rev-vdW-DF2": 1.13, "r²SCAN+rVV10": 1.23, "optB88-vdW": 1.08, "RPBE": 0.9, "range": "0.33 eV, 30% of their mean size (0.15 eV without RPBE)"}, "reaction_energy_eV": {"rev-vdW-DF2": 0.07, "r²SCAN+rVV10": -0.2, "optB88-vdW": 0.23, "RPBE": -0.16, "range": "0.43 eV, 261% of their mean size (0.43 eV without RPBE)", "signs": "differ"}, "rates": {"about": "By transition-state theory, at kT/h over the highest in free energy of the top and the two sides, with no tunnelling, diffusion or count of equivalent paths. Where two fragments meet, a constant is per site, and is to be multiplied by both coverages. The adsorbate's atoms vibrate harmonically on a rigid slab, with imaginary modes and those under 50 cm⁻¹ raised to that, which understates the entropy of what is loosely bound.", "°C": [200, 300, 400], "forward": {"rev-vdW-DF2_zero_point_change_to_the_top_eV": -0.01, "rev-vdW-DF2_prefactor_over_the_top_at_300_°C_per_s": "9.3e+13", "log10_rate_constant_per_s": {"rev-vdW-DF2": [1.9, 4.1, 5.6], "r²SCAN+rVV10": [0.8, 3.2, 4.9], "optB88-vdW": [2.5, 4.5, 6.0], "RPBE": [4.4, 6.1, 7.3], "range": [3.6, 2.9, 2.4], "range_without_RPBE": [1.7, 1.3, 1.1]}}, "backward": {"rev-vdW-DF2_zero_point_change_to_the_top_eV": -0.01, "rev-vdW-DF2_prefactor_over_the_top_at_300_°C_per_s": "4.9e+13", "log10_rate_constant_per_s": {"rev-vdW-DF2": [2.5, 4.5, 5.9], "r²SCAN+rVV10": [-1.4, 1.3, 3.1], "optB88-vdW": [4.7, 6.3, 7.5], "RPBE": [2.5, 4.5, 5.9], "range": [6.1, 5.0, 4.4], "range_without_RPBE": [6.1, 5.0, 4.4]}}}, "in_rev-vdW-DF2": {"apart": {"SiClCH2CHCH2*": "C to 1 Co and 1 Si; C to 1 Si; Si to 1 Co and 1 Si", "CH2CHCH2*": "C to 1 Co and 1 Si; C to 1 Co; C to 1 Si", "SiCl*": "Si to 3 Co and 4 Si"}, "along_the_path": {"before": {"eV_against_the_top_on_the_structures_mesh": -0.92, "parting_C6–Si9_Å": 1.94, "bonded": "C to 1 Si; Si to 1 Co and 1 Si"}, "top": {"eV_against_the_top_on_the_structures_mesh": 0.0, "parting_C6–Si9_Å": 2.8, "bonded": "C to 1 Si; Si to 1 Co and 3 Si"}, "after": {"eV_against_the_top_on_the_structures_mesh": -0.78, "parting_C6–Si9_Å": 4.24, "bonded": "C to 1 Si; Si to 3 Co and 4 Si"}}, "at_the_top": {"bonds_to_the_slab_Å": {"C1–Si(s)": [1.96], "Si9–Co(s)": [2.34], "Si9–Si(s)": [2.35, 2.45, 2.89]}, "own_bonds_Å": {"C1–C4": 1.46, "C4–C6": 1.35, "Si9–Cl10": 2.1}, "bader_charge_e": -0.41, "bader_charges_e": {"C1": -0.55, "C4": -0.01, "C6": -0.11, "Si9": 0.81, "Cl10": -0.71}, "work_function_eV": {"clean": 5.15, "with_it": 4.69}, "d_band_centre_of_the_bonded_atoms_when_clean_eV": -1.26, "largest_move_of_a_slab_atom_Å": 0.13, "wavenumbers_cm-1": "173i 49 59 70 128 137 142 175 219 258 365 490 503 698 740 880 942 981 1028 1050 1183 1271 1363 1413 1582 2931 2997 3023 3039 3134", "structure_Å": "C1 0.00 0.00 2.00; H2 0.21 1.07 2.15; H3 -1.04 -0.22 2.29; C4 0.98 -0.86 2.66; H5 2.04 -0.62 2.51; C6 0.66 -1.99 3.34; H7 1.43 -2.60 3.81; H8 -0.38 -2.21 3.59; Si9 0.18 -3.80 1.26; Cl10 -0.05 -5.04 2.95; Si(s) 0.08 -0.14 0.04; Si(s) 0.09 -4.55 -1.52; Co(s) 0.09 -2.40 -0.61; Si(s) -1.90 -3.46 0.02; Si(s) 2.12 -3.44 0.00"}}, "run_times": ["a search for a fragment's poses with the learned potential PET-MAD (118 atoms): 830 s on 16 vCPUs (AMD EPYC).", "a search for a step's saddles with the learned potential PET-MAD (118 atoms): 2,409 s on 16 vCPUs (AMD EPYC).", "rev-vdW-DF2 search for a saddle and its ends in our DFT code, with the learned potential PET-MAD choosing the steps, 2 runs (118 atoms): 759 to 930 s each on 16 vCPUs (AMD EPYC).", "rev-vdW-DF2 relaxation of a slab in our DFT code (108 atoms): 32 s on 16 vCPUs (AMD EPYC).", "rev-vdW-DF2 single point on a slab in our DFT code, with a search for lower electronic states, 3 runs (108 to 118 atoms): 19 to 518 s each on 16 vCPUs (AMD EPYC).", "r²SCAN+rVV10 single point on a slab in our DFT code, with a search for lower electronic states, 2 runs (108 to 118 atoms): 115 to 244 s each on 16 vCPUs (AMD EPYC).", "optB88-vdW single point on a slab in our DFT code, with a search for lower electronic states, 2 runs (108 to 118 atoms): 45 to 82 s each on 16 vCPUs (AMD EPYC).", "RPBE single point on a slab in our DFT code, with a search for lower electronic states, 2 runs (108 to 118 atoms): 34 to 61 s each on 16 vCPUs (AMD EPYC).", "searches for saddles and their ends with a learned potential, and not DFT (118 atoms): 22 s on one shared H100.", "rev-vdW-DF2 force constants of an adsorbate by finite differences in our DFT code, 2 runs (118 atoms): 643 to 725 s each on 16 vCPUs (AMD EPYC)."]}